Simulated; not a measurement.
{"series": "Scattering at Mo(100), with half of a further layer on random sites", "what_changes": "what then covers it", "about": "These values are gathered from the members' own records, and the series may have further members that aren't given here. A pair of members is compared in the methods that have both. The methods disagree on it if two put it in opposite orders, each by more than any stated margin, and it's otherwise too close to tell if one is within that margin. Signs are counted likewise. A percentage is null where the mean size is within the margin. Agreement between methods doesn't show that they're right.", "quantities": [{"quantity": "drift_lost", "methods_and_checks": ["Plane-wave PAW DFT in the DFT code gave the probabilities with which the face reflects each Bloch state at the Fermi level of a half-infinite crystal into each other one. Boltzmann's equation then gave what that costs a current along the face, with the crystal's own band velocities and one mean free path for all states. Nothing is fitted. Structures were relaxed in r²SCAN (with rVV10 under a sheet), in cells about 1 nm wide, but for steps and ordered layers. A learned potential first relaxed any defects and roughness, and annealed or melted any cover that was laid at random, which may have ordered. All methods share those structures. Faces and their endings were chosen by their geometry, and not by their energies. drift_lost is 0 for a face that keeps every electron's velocity along it, and 1 for a diffuse one, and it passes 1 where electrons are turned back. One minus it is the specularity that gives a thick film the same resistivity under Fuchs' boundary condition on this crystal's own Fermi surface. That isn't the one that the free-electron formula would fit, nor the share that keeps its wavevector. The added resistivity times the thickness is for one such face on a film that is much thicker than the mean free path, and doesn't depend on that path. Both are means over the current's directions in the face, unless one is named. A point defect's cross-section is the rise in drift_lost over the flat bare face's, times the area for each defect. The atoms are frozen. Left out are roughness on scales beyond the cell, any conduction by surface states or by a covering layer itself, collisions while an electron lingers at the face, and a thin film's own quantised bands. This method missed its lab check. The main method differed from 14 measured rises in resistivity of thin single-crystal films, of 6 elemental metals, by a factor of 1.8 on average (all too low), with a guessed roughness or cover and the other face diffuse. In the one magnet it was over fourfold too low. It differed from 12 measured effects of covering or roughening a face by a factor of 2.0 on average, and on differences between one metal's covers did hardly better than predicting none. Nearly all of those measurements are from one laboratory. No compound has a firm check. Earlier calculations of scattering at faces missed too. For adsorbates in eight small cells, a cutoff of 570 eV, a thicker slab and a denser self-consistent mesh each moved drift_lost by at most 1.5%, four times the summed k-points by at most 3% (but one bare face's by 7%), and a deeper and finer relaxation by at most 6%. Cells 1.5 times as wide moved it by at most 3% for four rough faces and by +13% for an oxidised one, and raised four lone adsorbates' cross-sections by 0 to 23%. A smearing of 0.2 eV can itself change a face's reflections. Quantum wave packets, in tight-binding models fitted to DFT, were run on wide unrelaxed films 4 to 10 nm thick, with a lifetime of 15 fs. Their rise over the bulk's resistivity was the following multiple of this model's for the same finite film: 1.07 to 1.4 for rough Cu(111) and Cu(100), 1.4 to 1.6 for rough Rh(111), 1.6 to 2.4 for rough Mo(100), 0.8 to 0.9 for flat Cu(111), 1.2 to 1.3 for flat Rh(111), and 1.6 to 1.9 for flat Mo(100). On flat Cu(100) they gave a rise of 2 to 4%, where this model gives under 0.5%."], "members": [{"member": "nothing", "note": "A whole layer of the conductor is 1.58 Å thick. In this cell the flat bare face is reconstructed, with its outermost atoms 0.25 Å rms off the crystal's period. It may differ in another cell or when warm.", "r²SCAN": 0.813, "PBEsol": 0.809, "LAK": 0.808}, {"member": "a thin quenched layer of MoO3", "note": "A whole layer of the conductor is 1.58 Å thick. In this cell the flat bare face is reconstructed, with its outermost atoms 0.25 Å rms off the crystal's period. It may differ in another cell or when warm. Its own record has a further doubt.", "r²SCAN": 0.71, "PBEsol": 0.712, "LAK": 0.711}, {"member": "about 4 Cl atoms on each nm², laid at random and annealed", "note": "A whole layer of the conductor is 1.58 Å thick. In this cell the flat bare face is reconstructed, with its outermost atoms 0.25 Å rms off the crystal's period. It may differ in another cell or when warm.", "r²SCAN": 0.828, "PBEsol": 0.826, "LAK": 0.827}], "agreement": {"margin": 0.02, "all methods": {"on_each_member's_sign": {"agree": 3, "disagree": 0}, "on_each_pair's_order": {"agree": 2, "disagree": 0, "too_close_to_tell": 1}}, "PBEsol against r²SCAN": {"on_each_member's_sign": {"agree": 3, "disagree": 0}, "on_each_pair's_order": {"agree": 2, "disagree": 0, "too_close_to_tell": 1}, "mean_difference": -0.00133, "mean_absolute_difference_as_percent_of_the_mean_size": 0.3, "mean_absolute_difference_in_changes_between_members_as_percent_of_their_mean_size": 5.1}, "LAK against r²SCAN": {"on_each_member's_sign": {"agree": 3, "disagree": 0}, "on_each_pair's_order": {"agree": 2, "disagree": 0, "too_close_to_tell": 1}, "mean_difference": -0.00167, "mean_absolute_difference_as_percent_of_the_mean_size": 0.3, "mean_absolute_difference_in_changes_between_members_as_percent_of_their_mean_size": 5.1}}}]}